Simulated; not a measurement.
{"formula": "Rb2MnS2", "space_group": "Ibam", "property": "vacancy", "of": {"defect": "S vacancy", "charge": 0}, "method": {"name": "r²SCAN+rVV10 supercell, relaxed in a fixed cell", "program": "dft", "known_error": "In 25 pure metals the vacancy's energy was 0.3 eV from the measured one on average and up to 1.1 eV off, and five vacancies other than O's in compounds with a gap were 0.2 to 1.1 eV too low; no alloy or metallic compound was checked, and of magnetic compounds only two oxides, whose O vacancies were 0.3 and 0.9 eV too high."}, "notes": ["It is in an antiferromagnetic supercell of 60 atoms that repeats every 12.4 Å.", "In the compound the chemical potential of S is at most its element's, and wherever it is lower, the vacancy costs less by as much.", "Only the neutral defect was calculated, though in a crystal with a gap a charged one may cost less.", "The remaining notes are on the crystal's structure and ground state.", "Without a U, the gap in r²SCAN+rVV10 of a compound with moments on an open d shell can be several times too narrow.", "r²SCAN+rVV10 can choose the wrong magnetic order, or give one to a crystal that really has none."], "structure": {"cell": {"a": 7.072, "b": 13.127, "c": 6.184}, "sites": [["Rb", "8j", 0.1561, 0.3516, 0], ["Mn", "4a", 0, 0, 0.25], ["S", "8j", 0.1856, 0.0997, 0]], "relaxed_in": "r²SCAN+rVV10", "starting_structure": "a measured one from the Crystallography Open Database"}, "values": {"formation_energy_with_its_atom_put_in_its_element_eV": 4.54, "the_same_with_no_atom_moved_eV": 4.65, "element_as": "orthorhombic S₈ (space group Fddd)", "change_of_net_moment_muB": 0.0}, "ground_state": {"method": "r²SCAN+rVV10", "program": "dft", "energy_above_hull_meV_per_atom": 0, "magnetic_order": "antiferromagnetic"}, "notes_on_the_results": {"notes": ["Relaxing moves the nearest atoms: 2 Mn by 0.21 Å inwards.", "The crystal's gap in r²SCAN+rVV10 is 2.64 eV, and the vacancy leaves 2.0 electrons in it, about 1.2 eV above the valence band.", "A learned potential (PET-OMat) gave DFT its first guess, and found no other low minimum by pushing the atoms around this vacancy."]}, "run_times": {"this_property": ["The learned potential PET-OMat, relaxations of a supercell with a vacancy (59 atoms, 1 defect position): 32 s on 16 vCPUs (AMD EPYC).", "r²SCAN+rVV10 relaxation in a fixed cell, 2 runs (4 k-points, spin-polarised): 36 s (59 atoms, 5 steps) and 36 s (60 atoms, 4 steps) on 16 vCPUs (AMD EPYC).", "r²SCAN+rVV10 single point, 2 runs (10 atoms, spin-polarised): 12 s (24 k-points) and 18 s (72 k-points) on 4 vCPUs (AMD EPYC).", "r²SCAN+rVV10 single point, 2 runs (59 atoms, spin-polarised): 30 s (4 k-points) and 64 s (12 k-points) on 16 vCPUs (AMD EPYC).", "Together these used 55 vCPU-minutes.", "Its runs, timed or not, include those on the perfect crystal, but not any shared ones behind its element's energy."]}}